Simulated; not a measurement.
{"formula": "Ti9NbZn2", "space_group": "P4/mmm", "property": "magnetic ground state among collinear orders", "method": {"name": "r²SCAN", "program": "dft", "known_error": "On metals with no moment on V to Ni or in an f shell in our tests, it told rightly whether a magnet has a net moment or is an antiferromagnet in 4 of 7, gave moments to 7 of 18 that have no magnetic order, and made weak magnets' moments several times too large. Its competing phases and elements may have used any of our builds. Put on one zero, their energies agreed within 0.13 meV per atom in nine of ten, but about one magnetic run in fifty ended in another state."}, "notes": ["The moments are spins alone, and a site's is that within a sphere whose radius is about 0.4 of its atom's shortest bond.", "A label such as Ti1 counts that element's sites, in the structure's order.", "r²SCAN can give a metal moments that are too large, or that the real one lacks, and can choose the wrong order."], "caution": "Some of these results are doubtful; see the notes after them.", "structure": {"cell": {"a": 4.039, "c": 12.275}, "sites": [["Ti", "1a", 0, 0, 0], ["Ti", "2e", 0, 0.5, 0.5], ["Ti", "2g", 0, 0, 0.3401], ["Ti", "4i", 0, 0.5, 0.1713], ["Nb", "1c", 0.5, 0.5, 0], ["Zn", "2h", 0.5, 0.5, 0.3378]], "relaxed_in": "r²SCAN", "starting_structure": "a calculated one from the Alexandria database"}, "values": {"magnetic_order": "antiferromagnetic", "kind_of_order_is_decided_in_this_method": true, "net_moment_μB_per_formula_unit": 0.0, "site_moments_μB": {"Ti1": [0.16, -0.16], "Ti3": [0.83, -0.83]}, "list_of_orders": [{"order": "the ground state's order (spins opposed in all of the Ti3–Ti3 pairs at 3.93 Å)", "energy_meV_per_magnetic_atom": -11.9}, {"order": "spins opposed in half of the Ti2–Ti3 pairs at 2.81 Å, all of the Ti2–Ti2 pairs at 2.85 Å and none of the Ti3–Ti3 pairs at 3.93 Å (0.3 to 0.7 μB on only 3/4 of the Ti)", "energy_meV_per_magnetic_atom": -7.0}, {"order": "spins opposed in all of the Ti2–Ti2 pairs at 2.85 Å and all of the Ti4–Ti4 pairs at 2.85 Å", "energy_meV_per_magnetic_atom": -3.0}, {"order": "spins opposed in all of the Ti2–Ti3 pairs at 2.81 Å, none of the Ti2–Ti2 pairs at 2.85 Å and none of the Ti3–Ti3 pairs at 3.93 Å", "energy_meV_per_magnetic_atom": 0}]}, "ground_state": {"method": "r²SCAN", "program": "dft", "energy_above_hull_meV_per_atom": 54}, "notes_on_the_results": {"notes": ["By their coarse meshes of k-points, the list's energies can be several meV off.", "Spins are opposed in all of the Ti3–Ti3 pairs at 3.92 Å and in all at 4.04 Å.", "This is the lowest state found from 13 collinear starts. The list's distances and energies, per magnetic atom, are from rougher runs with fewer k-points, on the structure relaxed from parallel spins. With the two compared states relaxed and with the full k-points, this state lies 13.9 meV per magnetic atom below the state that parallel spins led to. Some spins of a parallel start turned over by themselves, so there is no relaxed parallel state to compare with. The list leaves out further states, from −2.7 up. The atoms that count as magnetic here are 2/9 of the Ti."]}}